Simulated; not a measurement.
{"formula": "Ca4Al6O12(SO4)", "space_group": "I-43m", "property": "effective masses", "method": {"name": "r²SCAN without spin–orbit coupling or phonons, as the bare bands' conductivity masses, averaged over each edge's carriers at 300 K", "program": "The DFT code and BoltzTraP2 26.3.1", "known_error": "We have no test on bands as narrow as its holes', whose masses depend strongly on the functional, and whose real carriers often hop as small polarons, while in our tests the electrons' masses of 12 semiconductors were 8% off HSE06's."}, "notes": ["The distance to the next band is the least at one k-point, among the states within 0.1 eV of the edge.", "The remaining notes are on the crystal's structure and ground state.", "The gap in r²SCAN is typically 20 to 30% too narrow, by our tests."], "values": {"electron_mass_mₑ": 0.52, "electron_density_of_states_mass_mₑ": 0.51, "effective_density_of_conduction_states_at_300_K_per_cm3": 9.1e+18, "conduction_bottom_at": "Γ", "distance_to_the_next_conduction_band_eV": 1.89, "hole_mass_mₑ": 3.1, "hole_density_of_states_mass_mₑ": 3.0, "effective_density_of_valence_states_at_300_K_per_cm3": 1.3e+20, "valence_top_at": "Γ", "distance_to_the_next_valence_band_eV": 0.17}, "structure": {"cell": {"a": 9.328}, "sites": [["Ca", "8c", 0.2356, 0.2356, 0.2356], ["Al", "12d", 0.25, 0.5, 0], ["S", "2a", 0, 0, 0], ["O", "8c", 0.0918, 0.0918, 0.0918], ["O", "24g", 0.157, 0.157, 0.5372]], "relaxed_in": "r²SCAN", "starting_structure": "a calculated one from the Alexandria database"}, "ground_state": {"method": "r²SCAN", "program": "dft", "energy_above_hull_meV_per_atom": 53, "magnetic_order": "none"}, "notes_on_the_results": {"notes": ["The remaining notes are on the crystal's structure and ground state.", "Another structure of this formula, one from the Materials Project in space group Aem2, lies 43 meV per atom below the crystal."]}, "run_times": {"this_property": ["r²SCAN single point with band energies, 2 runs (27 atoms, 3×3×3 k-mesh): 10 s (bands at 2 k-points) and 33 s (bands at 10 k-points) on 4 vCPUs.", "r²SCAN single point with band energies, 4 runs (27 atoms, 3×3×3 k-mesh): from 12 s (bands at 33 k-points) to 46 s (bands at 320 k-points) on 16 vCPUs (AMD EPYC), summing to 2.0 min.", "BoltzTraP2, band interpolation and Boltzmann transport (27 atoms, 8 bands, 80 irreducible k-points): 6 s on 4 vCPUs (Intel Xeon).", "Together these used 35 vCPU-minutes."]}}